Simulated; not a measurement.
{"formula": "Ni15GaGe4", "space_group": "P4/mmm", "property": "electric field gradients and quadrupole couplings", "method": {"name": "r²SCAN", "program": "our DFT code", "known_error": "In our tests on 74 crystals, none a known magnet or with a U, 83 quadrupole couplings lay typically 10% from the measured ones, but small ones can be far off, and in four salts with nearly degenerate d orbitals Fe's Mössbauer splittings were mostly 1.6 to 3 times too large."}, "notes": ["The gradients are for atoms at rest. Vzz is the tensor's principal value of largest size. A coupling is the size of eQVzz/h, for the isotope's tabulated quadrupole moment Q (Stone, IAEA, INDC(NDS)-0833, 2021). A site's number counts its element's sites in the structure's order.", "The gradients are those of the magnetic state, whose order, uneven filling of the orbitals or slight distortion can give a site a gradient or an asymmetry that the structure's symmetry forbids. Where it makes a site's atoms differ, the largest is given. An NQR line leaves out the hyperfine field of that order, which would split it."], "caution": "Some of these results are doubtful; see the notes after them.", "values": {"sites": {"Ni1": {"Vzz_1e21_V_per_m2": -1.65, "asymmetry": 0.0, "isotope": "61Ni", "quadrupole_coupling_size_MHz": 6.45, "highest_NQR_line_MHz": 3.22}, "Ni2": {"Vzz_1e21_V_per_m2": -4.87, "asymmetry": 0.05, "isotope": "61Ni", "quadrupole_coupling_size_MHz": 19.1, "highest_NQR_line_MHz": 9.54}, "Ni3": {"Vzz_1e21_V_per_m2": -4.58, "asymmetry": 0.0, "isotope": "61Ni", "quadrupole_coupling_size_MHz": 18.0, "highest_NQR_line_MHz": 8.98}, "Ni4": {"Vzz_1e21_V_per_m2": -4.95, "asymmetry": 0.0, "isotope": "61Ni", "quadrupole_coupling_size_MHz": 19.4, "highest_NQR_line_MHz": 9.69}, "Ni5": {"Vzz_1e21_V_per_m2": -3.22, "asymmetry": 0.04, "isotope": "61Ni", "quadrupole_coupling_size_MHz": 12.6, "highest_NQR_line_MHz": 6.3}, "Ni6": {"Vzz_1e21_V_per_m2": -4.72, "asymmetry": 0.02, "isotope": "61Ni", "quadrupole_coupling_size_MHz": 18.5, "highest_NQR_line_MHz": 9.24}, "Ga": {"Vzz_1e21_V_per_m2": 0.04, "asymmetry": 0.0, "Vzz_axis": "along c", "isotope": "69Ga", "quadrupole_coupling_size_MHz": 0.173, "highest_NQR_line_MHz": 0.087}, "Ge1": {"Vzz_1e21_V_per_m2": 0.07, "asymmetry": 0.0, "isotope": "73Ge", "quadrupole_coupling_size_MHz": 0.341, "highest_NQR_line_MHz": 0.057}, "Ge2": {"Vzz_1e21_V_per_m2": 0.03}}}, "structure": {"cell": {"a": 3.534, "c": 17.669}, "sites": [["Ni", "1a", 0, 0, 0], ["Ni", "2e", 0, 0.5, 0.5], ["Ni", "2g", 0, 0, 0.2008], ["Ni", "2g", 0, 0, 0.4002], ["Ni", "4i", 0, 0.5, 0.1005], ["Ni", "4i", 0, 0.5, 0.3002], ["Ga", "1c", 0.5, 0.5, 0], ["Ge", "2h", 0.5, 0.5, 0.1993], ["Ge", "2h", 0.5, 0.5, 0.3999]], "relaxed_in": "r²SCAN", "starting_structure": "a calculated one from the Alexandria database"}, "ground_state": {"method": "r²SCAN", "program": "our DFT code", "energy_above_hull_meV_per_atom": 0, "magnetic_order": "ferromagnetic", "kind_of_order_is_decided_in_this_method": false}, "notes_on_the_results": {"notes": ["By Löwdin's projections, Ga's p orbital along the axis of Vzz holds 0.88 electrons, and the two across it 0.87 each on average. These counts move charge from anions to cations, so they compare only between sites with like neighbours, and to about 0.03 electron. In our tests an imbalance of under 0.2 electron followed the gradient poorly.", "The gradient at Ni1, Ni2, Ni3, Ni4, Ni5 and Ni6 is less sure than the known error says. In our repeats of gradients over 0.3 × 10²¹ V/m² that passed our other checks, our DFT code's and VASP's sizes differed by over a quarter at 17 of 48 sites of Ni and 12 of 44 of Ir, against 4% of all others.", "At Ni1, Ni2, Ni3, Ni4, Ni5, Ni6, Ge1 and Ge2, a coarser mesh of k-points may change the gradient by up to a quarter, or by 0.04 × 10²¹ V/m² where it is small.", "At Ge2 the asymmetry comes out as 0.00, and 73Ge's coupling and highest NQR line as 0.152 and 0.025 MHz. Only Vzz is given as a value, and it shows only that the gradient is near zero, since in a metal so small a one may be mostly the k-mesh's noise.", "The remaining notes are on the crystal's structure and ground state.", "The magnetic order is undecided, since the lowest states are too close to rank with confidence. DFT often gives a metal weak moments that the real one lacks, so this one's may not be real."]}, "run_times": {"this_property": ["Our DFT code, r²SCAN single point with electric field gradients, 2 runs (20 atoms, spin-polarised): 2.6 min (900 k-points) and 2.8 min (392 k-points) on 16 vCPUs (Intel Xeon).", "Our DFT code, r²SCAN single point (20 atoms, 968 k-points, spin-polarised): 3.5 min on 16 vCPUs (Intel Xeon).", "Together these used 2.4 vCPU-hours."]}}